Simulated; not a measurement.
{"formula": "Fe2Co3", "space_group": "I4/mmm", "property": "phonon-limited electrical resistivity", "method": {"name": "Harmonic phonons and their coupling to each spin's electrons by linear response in PBEsol, without spin–orbit coupling, and then the Boltzmann equation with the spins held in the ground state's order, whose result our own script scales to the converged plasma energies", "program": "dft", "known_error": "It leaves out magnons and disorder of the spins, and in our tests it gave 0.24 to 0.79 times the measured resistivities of seven magnets that are ordered at 300 K, and Fe's current a polarisation of 21%, against 77% measured in a film (arXiv:2412.20531)."}, "notes": ["Its metals are perfectly ordered here, and a real alloy of them may not be. The resistivity is the ordered model's. Scattering by disorder is left out, and can far outweigh the phonons', so the disordered alloy's may be many times higher.", "The mesh of phonons stands for a supercell 12 Å wide.", "The resistivity that is given without an axis is the inverse of the conductivity's mean over directions, any mean free path is a mean too, and each plasma energy a root mean square.", "The current is shared between the spins by Ziman's formula, as if only phonons scattered, and no collision flipped a spin.", "Magnons and disorder of the spins are left out. They add to the resistivity and mix the two spins' currents, the more so the nearer the ordering temperature is, which isn't calculated here.", "A magnet's phonons are interpolated plainly, with no correction from the mesh for the Fermi surface, which can put λ a fifth or more off.", "These numbers are for spins that are held in order, which can itself make directions differ. If the real crystal orders only below 300 K, or not at all, then at 300 K its current isn't polarised, and any disordered moments may scatter more than the phonons do.", "It's in PBEsol since we don't run r²SCAN's linear response on magnets.", "The remaining notes are on the crystal's structure and ground state.", "r²SCAN can give a metal moments that are too large, or that the real one lacks, and can choose the wrong order."], "caution": "Some of these results are doubtful; see the notes after them.", "values": {"resistivity_300K_microohm_cm": 2.5, "resistivity_by_axis_300K_microohm_cm": {"a": 2.5, "c": 2.4}, "current_weighted_mean_free_path_300K_nm": 60, "currents_spin_polarisation_towards_the_majority_percent": 96, "largest_size_of_that_polarisation_along_any_direction_percent": 97, "carriers_by_spin": {"majority": {"plasma_energy_eV": 5.5, "states_at_fermi_level_per_eV_per_atom": 0.15, "electron_phonon_coupling_lambda": 0.077, "transport_electron_phonon_coupling": 0.073}, "minority": {"plasma_energy_eV": 2.2, "states_at_fermi_level_per_eV_per_atom": 0.5, "electron_phonon_coupling_lambda": 0.53, "transport_electron_phonon_coupling": 0.58}}}, "structure": {"cell": {"a": 2.826, "c": 14.147}, "sites": [["Fe", "4e", 0, 0, 0.399], ["Co", "2a", 0, 0, 0], ["Co", "4e", 0, 0, 0.199]], "relaxed_in": "r²SCAN", "starting_structure": "a calculated one from the Alexandria database"}, "ground_state": {"method": "r²SCAN", "program": "dft", "energy_above_hull_meV_per_atom": 0, "magnetic_order": "ferromagnetic"}, "notes_on_the_results": {"notes": ["The values aren't for the structure given, but for the one to which it relaxes again in PBEsol, where its volume is 3.5% smaller. The moments within its atoms' spheres are 11% below the ground state's, and its net moment is 10.42 μB per formula unit, against the ground state's 11.33.", "Any mean free path isn't scaled to the converged plasma energies, and its convergence wasn't checked. With an eighth of the points on the mesh for the Fermi surface, the resistivity differs by up to 2%. For any spin that carries much of the current, the full mesh's density of states is within 3% of the converged one. The phonons' own mesh wasn't refined. The phonons were calculated directly at none of the wavevectors that would double the primitive cell, so an instability there could be missed."]}, "run_times": {"this_property": ["PBEsol single point, 2 runs (5 atoms, spin-polarised): 6 s (144 k-points) and 17 s (1,600 k-points) on 4 vCPUs (Intel Xeon).", "PBEsol relaxation (5 atoms, 675 k-points, spin-polarised, 6 steps): 21 s on 4 vCPUs (Intel Xeon).", "PBEsol DFPT electron–phonon coupling with its ground state and Boltzmann resistivity (5 atoms, 675 k-points, 25-point q-mesh, 12,800-point fine k- and q-mesh, spin-polarised): 30 min on 60 vCPUs (AMD EPYC).", "Together these used 30 vCPU-hours."]}}